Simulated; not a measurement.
{"title": "On Ir(111) with an adatom, one Ir atom takes 2 Cl and then 3 CO", "sort": "ligands on a metal's adatom", "process": "A model of a step in thermal atomic layer etching. Materials and reagents are varied systematically, so this pair needn't be a known or workable etch.", "surface": "Ir(111) with an adatom. The reacting atom is the added Ir. It starts with 3 Ir as neighbours.", "notation": "Each energy is that of its equation's right side less the left, so it's negative where energy is released. What isn't in square brackets is a gas.", "series": [{"series": "On metals with an adatom, a metal atom takes 2 Cl and then 3 CO", "what_changes": "the surface", "here": "Ir(111) with an adatom"}, {"series": "On Ir(111) with an adatom, one Ir atom takes 2 Cl and then one CO after another", "what_changes": "their number", "here": 3}], "method": {"slab": "The slab was cut from the crystal at r²SCAN+rVV10's lattice, with 3 atomic layers, of which the lowest is held at the bulk's places. One further atom sits where the crystal would go on. For this record DFT relaxed all but the 25 held atoms of the slab's 76 (Ir₇₆), in a periodic cell of 13.55 by 13.55 Å at 60° (1.59 nm²) that is 25 Å high.", "dft": "Plane-wave PAW DFT in our DFT code, with a cutoff of 570 eV (around which the plane waves fade out), a 3×3 mesh of k-points centred on Γ, Gaussian smearing of 0.1 eV and a dipole correction. Each gas is one molecule in a box, at the same cutoff. Structures were converged on r²SCAN+rVV10's own forces, to 0.03 eV/Å unless a doubt says otherwise, by our optimiser, in which a learned potential only chooses the next point. Each energy is then a single point with a search for lower electronic states, magnetic ones included. The values in rev-vdW-DF2 and RPBE are such single points on r²SCAN+rVV10's structures, and not those methods' own minima or saddles. RPBE has no dispersion term, so can put a state that dispersion binds, as it does a large adsorbed molecule, far too high.", "search": "Each changed surface was searched with the potential PET-MAD-S 1.6, learned from r²SCAN without spin, with D3(BJ) added, in 144 to 192 relaxations from random starts, short hot dynamics and ligands placed anew. The lowest forms were then annealed and ranked again by a second learned potential, for further starts. Only forms in which every ligand is whole and bonded to the reacting atom, and no other metal atom has moved by over 1.6 Å, were counted. Each ligand also had to be no more than 0.3 Å further from the adatom than from the terrace. More starts were then made from these states' forms and their relatives' (with other ligands, or more or fewer, on this slab or a like one), and most were first relaxed and ranked with a second learned potential. Such a start led DFT to the given form of [the surface with 2 Cl and 2 CO on its Ir atom]. This record's counts and times leave out that ranking, and the starts that weren't kept. Molecules' shapes and spins were searched with the learned potential OrbMol-v2. DFT relaxed the lowest one or few of each, and its own lowest is given. A lower form may exist.", "crystal": "The bulk crystal is Ir in the space group Fm-3m, relaxed in r²SCAN+rVV10, with a 21×21×21 mesh of k-points."}, "known_errors": ["This sort of step hasn't been checked against measurements on surfaces.", "A search with twice the effort and another seed led DFT to a form of one of the changed surfaces over 0.1 eV lower in 11 of 46 repeated cases (by up to 1.33 eV). Those repeats were made without any deeper search. On halides, slabs with 1.5 to 2.1 times the atoms changed 12 cases' energies by 0.076 eV on average (2.1% of their mean size), and by at most 0.22. VASP, on the same structures and where it found the same total moments, changed 26 cases' energies by 0.035 eV on average (1.3% of their mean size), and by at most 0.18. A finer k-mesh changed 24 cases' energies by 0.007 eV on average (0.2% of their mean size), and by at most 0.08.", "Molecules and crystals passed our check of the changes between like cases, against measured or tabulated enthalpies, which include the vibrations that these energies lack. r²SCAN+rVV10's mean errors, with their shares of the enthalpies' mean size, were 0.17 eV (5%) for 19 sublimations of halides, 0.10 eV (9%) for 13 gaseous dimers and adducts, 0.31 eV (33%) for 9 gas reactions that each exchange two to four F for Cl (half of it from InF₃ alone) and 0.33 eV (35%) for 4 reactions that form gaseous acetylacetonates. In the first two groups its values mostly lie above the enthalpies. On r²SCAN+rVV10's structures the four shares were 4, 8, 50 and 52% in HSE06-D3(BJ); 11, 10, 39 and 46% in rev-vdW-DF2; 43, 42, 41 and 53% in RPBE; 4, 5, 35 and 24% in ωB97M-V.", "No carbonyl was checked against measurements, and these methods may all bind CO far too strongly. The hybrids bind two CO to gaseous CoCl₂, NiCl₂ and CuCl 24 to 59% more weakly than r²SCAN+rVV10 does.", "Energies are electronic ones, extrapolated to no smearing, with no zero-point, thermal or entropy terms and no spin–orbit coupling. They hold for this slab and coverage, and the slab's size wasn't varied for this case.", "These are differences between minima. No barrier was calculated, nor any decomposition of the ligands, and each gas is the one written molecule, though some would condense or form larger ones."], "values": [{"quantity": "energy to take up the last ligand", "definition": "[the surface with 2 Cl and 2 CO on its Ir atom] + CO → [the surface with 2 Cl and 3 CO on its Ir atom]", "eV": {"r²SCAN+rVV10": -1.4, "rev-vdW-DF2": -1.2, "RPBE": -0.85}, "agreement": "The 2 methods with dispersion agree on the sign, and span 0.20 eV, or 14% of r²SCAN+rVV10's value. RPBE, without dispersion, has the same sign as r²SCAN+rVV10."}, {"quantity": "energy for the atom to leave with its ligands", "definition": "[the surface with 2 Cl and 3 CO on its Ir atom] → [the surface without its Ir atom] + IrCl₂(CO)₃", "eV": {"r²SCAN+rVV10": 4.92, "rev-vdW-DF2": 4.29, "RPBE": 2.15}, "agreement": "The 2 methods with dispersion agree on the sign, and span 0.63 eV, or 13% of r²SCAN+rVV10's value. RPBE, without dispersion, has the same sign as r²SCAN+rVV10."}, {"quantity": "energy of the whole removal from this site", "definition": "[the starting surface] + 2 HCl + 3 CO → [the surface without its Ir atom] + IrCl₂(CO)₃ + H₂", "eV": {"r²SCAN+rVV10": -3.64, "rev-vdW-DF2": -3.31, "RPBE": -3.02}, "agreement": "The 2 methods with dispersion agree on the sign, and span 0.33 eV, or 9% of r²SCAN+rVV10's value. RPBE, without dispersion, has the same sign as r²SCAN+rVV10."}, {"quantity": "energy of the whole removal from the bulk crystal", "definition": "[one Ir atom's share of the bulk crystal] + 2 HCl + 3 CO → IrCl₂(CO)₃ + H₂", "eV": {"r²SCAN+rVV10": -1.5, "rev-vdW-DF2": -1.33, "RPBE": -1.23}, "agreement": "The 2 methods with dispersion agree on the sign, and span 0.17 eV, or 11% of r²SCAN+rVV10's value. RPBE, without dispersion, has the same sign as r²SCAN+rVV10."}], "notes": ["In the search for the surface with 2 Cl and 2 CO on its Ir atom, the learned potential met a form 0.47 eV below the given one, in which a ligand was no longer bonded to the reacting atom, and which DFT didn't calculate. That form was passed over, so the state may be metastable.", "In the search for the surface with 2 Cl and 3 CO on its Ir atom, the learned potential met a form 1.24 eV below its own lowest, in which a ligand was no longer bonded to the reacting atom, and which DFT didn't calculate. That form was passed over, so the state may be metastable.", "In rev-vdW-DF2 the atoms' moments differ much from r²SCAN+rVV10's in the starting surface.", "In RPBE the atoms' moments differ much from r²SCAN+rVV10's in the starting surface."], "states": {"about": "All of these are r²SCAN+rVV10's, unless a key names another method. An atom's number is its place in the cell, and a bonded neighbour is any atom within about 1.3 times the sum of the covalent radii. Atoms' moments are Hirshfeld's. Where a molecule has no bound empty level, its LUMO is a state of its box. A d band's centre is taken from 10 eV below the Fermi level to 5 eV above. The dipole is the whole cell's, and is positive where its positive end is on top. Numbers differ from state to state. Positions are those of the reacting atom, its ligands and their bonded neighbours, or of the atoms around a vacancy, with the vacuum along +z.", "each": [{"state": "the starting surface", "formula": "Ir₇₆", "bonded_neighbours_Å": {"Ir76": "Ir64 2.47, Ir63 2.47, Ir68 2.47"}, "bonds_that_tie_it_to_the_surface_Å": {"Ir76": [2.47, 2.47, 2.47]}, "bader_charges_e": {"Ir76": -0.07}, "moments_muB": {"cell": 1.5, "Ir76": 0.87}, "work_function_eV": 5.13, "d_band_centres_from_the_fermi_level_eV": {"Ir76": -1.83}, "dipole_e_Å": 0.3, "positions_Å": "Ir63 8.08 4.66 10.39; Ir64 10.90 4.66 10.39; Ir68 9.49 7.10 10.39; Ir76 9.49 5.48 12.26"}, {"state": "the surface with 2 Cl and 2 CO on its Ir atom", "formula": "Ir₇₆C₂O₂Cl₂", "other_starts_relaxed_by_dft_lie_higher_by_eV": [0.05, 0.05, 0.07, 0.27], "bonded_neighbours_Å": {"Ir76": "C81 2.04, C79 2.04, Cl78 2.48, Cl77 2.48, Ir64 2.54, Ir63 2.69, Ir68 2.69"}, "bonds_that_tie_it_to_the_surface_Å": {"Ir76": [2.54, 2.69, 2.69]}, "ligands'_bonds_to_metal_atoms_Å": ["Cl: Cl77–Ir59 2.53, Cl77–Ir76 2.48", "Cl: Cl78–Ir69 2.53, Cl78–Ir76 2.48", "CO: C79–Ir68 1.96, C79–Ir76 2.04", "CO: C81–Ir63 1.96, C81–Ir76 2.04"], "rise_from_its_starting_place_Å": 0.18, "bader_charges_e": {"Ir76": 0.52, "Cl77": -0.42, "Cl78": -0.42, "C79": 0.89, "C81": 0.89, "sum over the ligands": -1.35}, "work_function_eV": 5.69, "d_band_centres_from_the_fermi_level_eV": {"Ir76": -2.36}, "dipole_e_Å": -0.18}, {"state": "the surface with 2 Cl and 3 CO on its Ir atom", "formula": "Ir₇₆C₃O₃Cl₂", "bonded_neighbours_Å": {"Ir76": "C82 1.85, C78 2.12, C80 2.15, Cl84 2.36, Cl77 2.37, Ir68 2.77, Ir63 2.78"}, "bonds_that_tie_it_to_the_surface_Å": {"Ir76": [2.77, 2.78]}, "ligands'_bonds_to_metal_atoms_Å": ["Cl: Cl77–Ir64 2.39, Cl77–Ir76 2.37", "CO: C78–Ir68 1.97, C78–Ir76 2.12", "CO: C80–Ir63 1.96, C80–Ir76 2.15", "CO: C82–Ir76 1.85", "Cl: Cl84–Ir67 2.39, Cl84–Ir76 2.36"], "rise_from_its_starting_place_Å": 0.63, "bader_charges_e": {"Ir76": 0.71, "Cl77": -0.37, "C78": 0.89, "C80": 0.89, "C82": 1.06, "Cl84": -0.37, "sum over the ligands": -1.36}, "work_function_eV": 5.59, "d_band_centres_from_the_fermi_level_eV": {"Ir76": -2.44}, "dipole_e_Å": -0.09, "positions_Å": "Ir63 8.09 4.61 10.52; Ir64 10.87 4.68 10.38; Ir67 6.74 7.06 10.37; Ir68 9.54 7.12 10.51; Ir76 8.81 5.89 12.89; Cl77 10.85 4.70 12.77; C78 9.83 7.67 12.38; O79 10.30 8.51 13.05; C80 7.76 4.08 12.37; O81 7.28 3.28 13.08; C82 8.81 5.88 14.73; O83 8.81 5.88 15.88; Cl84 6.76 7.06 12.76"}, {"state": "CO", "formula": "CO", "bader_charges_e": {"C1": 1.21}}, {"state": "the surface without its Ir atom", "formula": "Ir₇₅", "work_function_eV": 5.44, "dipole_e_Å": 0.0}, {"state": "IrCl₂(CO)₃", "formula": "IrC₃O₃Cl₂", "other_starts_relaxed_by_dft_lie_higher_by_eV": [0.29], "bonded_neighbours_Å": {"Ir1": "C6 1.89, C4 1.89, C8 1.95, Cl3 2.34, Cl2 2.34"}, "bader_charges_e": {"Ir1": 0.99, "Cl2": -0.47, "Cl3": -0.47, "C4": 1.11, "C6": 1.11, "C8": 1.15}, "moments_muB": {"molecule": 1.0, "Ir1": 0.53, "C8": 0.16}, "homo_lumo_gap_eV": {"r²SCAN+rVV10": 1.2}, "positions_Å": "Ir1 8.30 7.68 9.12; Cl2 9.78 6.13 10.06; Cl3 6.51 6.41 9.92; C4 7.02 9.04 8.85; O5 6.24 9.85 8.72; C6 9.81 8.80 8.97; O7 10.73 9.47 8.91; C8 8.32 7.00 7.29; O9 8.36 6.88 6.16"}, {"state": "HCl", "formula": "HCl", "bonded_neighbours_Å": {"H1": "Cl2 1.28"}, "bader_charges_e": {"H1": 0.29, "Cl2": -0.29}}, {"state": "H₂", "formula": "H₂", "bonded_neighbours_Å": {"H1": "H2 0.74"}, "bader_charges_e": {"H1": 0.0, "H2": 0.0}}]}, "run_times": ["r²SCAN+rVV10 relaxation in our DFT code, with the learned potential PET-MAD choosing the steps, 8 runs (76 to 84 atoms): 528 to 1,640 s each on 32 vCPUs (AMD EPYC, AMD EPYC 9755, Intel Xeon).", "r²SCAN+rVV10 single point in our DFT code, with a search for lower electronic states, 8 runs (76 to 84 atoms): 739 to 1,987 s each on 32 vCPUs (AMD EPYC, AMD EPYC 9755, Intel Xeon).", "rev-vdW-DF2 single point in our DFT code, with a search for lower electronic states (76 atoms): 478 s on 32 vCPUs (AMD EPYC).", "RPBE single point in our DFT code, with a search for lower electronic states (76 atoms): 606 s on 32 vCPUs (Intel Xeon).", "search for low forms with the learned potential PET-MAD and D3(BJ), 6 runs (75 to 84 atoms): 681 to 2,042 s each on 16 vCPUs (AMD EPYC, Intel Xeon).", "anneals by molecular dynamics, and relaxations with a learned potential, and not DFT, 3 runs (75 to 84 atoms): 46 to 125 s each on one shared H100.", "rev-vdW-DF2 single point in our DFT code, with a search for lower electronic states, 3 runs (75 to 84 atoms): 923 to 1,949 s each on 16 vCPUs (AMD EPYC, AMD EPYC 9755).", "RPBE single point in our DFT code, with a search for lower electronic states, 3 runs (75 to 84 atoms): 680 to 1,413 s each on 16 vCPUs (AMD EPYC, AMD EPYC 9755).", "search for a molecule's low forms with the learned potential OrbMol-v2, 4 runs (2 to 9 atoms): 7 to 37 s each on 8 vCPUs (AMD EPYC, Intel Xeon).", "r²SCAN+rVV10 relaxation of a molecule in our DFT code, with the learned potential OrbMol-v2 choosing the steps, 5 runs (2 to 9 atoms): 10 to 194 s each on 16 vCPUs (AMD EPYC).", "r²SCAN+rVV10 single point of a molecule in our DFT code, with a search for lower electronic states, 3 runs (2 atoms): 36 to 37 s each on 8 vCPUs (AMD EPYC).", "rev-vdW-DF2 single point of a molecule in our DFT code, with a search for lower electronic states, 3 runs (2 atoms): 16 to 21 s each on 8 vCPUs (AMD EPYC).", "RPBE single point of a molecule in our DFT code, with a search for lower electronic states, 3 runs (2 atoms): 8 to 11 s each on 8 vCPUs (AMD EPYC).", "r²SCAN+rVV10 relaxation in our DFT code, with the learned potential PET-MAD choosing the steps (75 atoms): 229 s on 16 vCPUs (AMD EPYC).", "r²SCAN+rVV10 single point in our DFT code, with a search for lower electronic states (75 atoms): 2,100 s on 16 vCPUs (AMD EPYC).", "r²SCAN+rVV10 single point of a molecule in our DFT code, with a search for lower electronic states, 2 runs (9 atoms): 65 to 75 s each on 16 vCPUs (AMD EPYC).", "rev-vdW-DF2 single point of a molecule in our DFT code, with a search for lower electronic states (9 atoms): 40 s on 16 vCPUs (AMD EPYC).", "RPBE single point of a molecule in our DFT code, with a search for lower electronic states (9 atoms): 25 s on 16 vCPUs (AMD EPYC).", "r²SCAN+rVV10 single point of the bulk crystal in our DFT code, with a search for lower electronic states (1 atoms): 9 s on 16 vCPUs (AMD EPYC).", "rev-vdW-DF2 single point of the bulk crystal in our DFT code, with a search for lower electronic states (1 atoms): 8 s on 16 vCPUs (AMD EPYC).", "RPBE single point of the bulk crystal in our DFT code, with a search for lower electronic states (1 atoms): 6 s on 16 vCPUs (AMD EPYC)."]}